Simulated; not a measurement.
{"formula": "BaCuV2O7", "space_group": "Pnma", "property": "vacancy", "of": {"defect": "Cu vacancy", "charge": 0}, "method": {"name": "r²SCAN supercell, relaxed in a fixed cell", "program": "dft", "known_error": "In 25 pure metals the vacancy's energy was 0.3 eV from the measured one on average and up to 1.1 eV off, and five vacancies other than O's in compounds with a gap were 0.2 to 1.1 eV too low; no alloy or metallic compound was checked, and of magnetic compounds only two oxides, whose O vacancies were 0.3 and 0.9 eV too high."}, "notes": ["Only the neutral defect was calculated, though in a crystal with a gap a charged one may cost less.", "The remaining notes are on the crystal's structure and ground state.", "r²SCAN can choose the wrong magnetic order, or give one to a crystal that really has none."], "caution": "The crystal's structure or ground state is in some doubt; see the notes after the results.", "values": {"formation_energy_with_its_atom_put_in_its_element_eV": null, "element_as": null, "change_of_net_moment_muB": null}, "structure": {"cell": {"a": 15.068, "b": 5.494, "c": 7.483}, "sites": [["Ba", "4c", 0.2009, 0.25, 0.1171], ["Cu", "4c", 0.1328, 0.25, 0.6143], ["V", "4c", 0.3941, 0.25, 0.8568], ["V", "4c", 0.4097, 0.25, 0.3862], ["O", "4c", 0.0174, 0.25, 0.1396], ["O", "4c", 0.374, 0.25, 0.6185], ["O", "4c", 0.4965, 0.25, 0.9192], ["O", "8d", 0.142, 0.4995, 0.7976], ["O", "8d", 0.1622, 0.4996, 0.4372]], "relaxed_in": "r²SCAN", "starting_structure": "a measured one from the Crystallography Open Database"}, "ground_state": {"method": "r²SCAN", "program": "dft", "energy_above_hull_meV_per_atom": 0, "magnetic_order": "ferromagnetic", "kind_of_order_is_decided_in_this_method": false}, "notes_on_the_results": {"notes": ["Its energy isn't settled. It changes the moments of atoms over 5.0 Å away by up to 0.7 μB, so the supercell has left the crystal's magnetic state. In a supercell of 88 atoms that repeats every 9.3 Å, the calculation gave 4.11 eV for the vacancy, against fcc Cu (space group Fm-3m). That is after 0.04 eV was taken off, by an estimate, for electrons or holes that crowd the bands. The cell's net moment changed by −1.00 μB. A lone vacancy's energy in this crystal may be very different, so nothing here counts as a value. A learned potential (PET-OMat) gave DFT its first guess. Four further starting structures for DFT had a new bond between two of the vacancy's anions. Those gave no clearly lower form.", "The remaining notes are on the crystal's structure and ground state.", "The magnetic order is undecided, since the lowest states are too close to rank with confidence.", "Without a U, the gap in r²SCAN of a compound with moments on an open d shell can be several times too narrow."]}, "run_times": {"this_property": ["The learned potential PET-OMat, relaxations of a supercell with a vacancy (87 atoms, 1 defect position): 4.7 min on 16 vCPUs (AMD EPYC).", "r²SCAN relaxation in a fixed cell, 6 runs (4 k-points, spin-polarised): from 51 s (88 atoms, 6 steps) to 1.9 min (87 atoms, 13 steps) on 16 vCPUs (AMD EPYC), summing to 6.6 min.", "r²SCAN single point, 4 runs (spin-polarised): from 21 s (44 atoms, 32 k-points) to 97 s (87 atoms, 16 k-points) on 16 vCPUs (AMD EPYC), summing to 3.3 min.", "r²SCAN single point (44 atoms, 8 k-points, spin-polarised): 38 s on 4 vCPUs (AMD EPYC).", "Together these used 3.9 vCPU-hours.", "Its runs, timed or not, include those on the perfect crystal, but not any shared ones behind its element's energy."]}}